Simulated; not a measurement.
{"material": "Ir(111) on ZnGa₂O₄(001) (spinel structure)", "family": "metal films on oxides and halides", "design": {"metal": "Ir(111)", "substrate": "ZnGa2O4(001)"}, "interface": "Ir(111) on ZnGa₂O₄(001) (spinel structure)", "metal_structure": "fcc", "model": "A clean film on a clean face, at 0 K. It is strained to a common cell with at least six of its atoms to a layer, and never to a smaller one or a multiple of that, even where the two lattices match, so it usually meets the face at many different sites. The work of adhesion is the work to part them, or twice the metal's surface energy if that is less. The contact angle follows from it by the Young–Dupré equation.", "method": "r²SCAN+rVV10 with PAW at 450 eV, in the DFT code. The learned potential PET-MAD searched for the face's reconstruction and the film's placing, and DFT relaxed the lowest that it found, with the ceramic's lower half held and the film's outer layers rigid. There is no dipole correction. Each material's crystal and surface energy, and an insulator's band edges, were calculated once beforehand, and aren't among this design's timed runs.", "check_against_measurements": {"summary": "The work of adhesion was compared with published wetting, mostly read at second hand (Harding 1970, Ogino 1973, Li 1992, Gladkikh 2015, and others). Nearly all is of liquid drops, whose works were divided by 0.78, the median ratio of the liquids' measured tensions to the calculated surface energies. On 46 pairs, changes were 0.73 J/m² off, against 0.84 for predicting none, but changes of substrate alone were no better than predicting none, and Fe, Co and Ni on silica came out about 1 J/m² too low. So the least change is supported only for a change of metal. A single contact angle, fitted to all pairs, does better, at 0.60. Pairs that reacted in the laboratory were left out, though some are allowed here, such as Ti on MgO. The angle was not scored, and the height and the barrier are unchecked. Three pairs that were found later, on Y₂O₃ and BaTiO₃, were missed by 0.4 to 0.6 J/m², and leave those figures nearly as they are. Only 16 of the listed crystals were compared, so the rest are unchecked, as are films of Sb, Bi and compounds.", "properties": {"work of adhesion": {"bar": "missed, with an error in a change of 0.73 J/m² where at most 0.45 was allowed, and 73% of signs right where 80% were needed", "least_change_taken_as_resolved": "0.8 J/m²"}}, "failed": {"a work of adhesion's change between two substrates": "an error in a change of 0.68 J/m², against a bar of 0.45 and 0.60 for predicting no change"}}, "warnings": ["This face is polar, so half of its outermost plane was moved to the slab's other side. A real one may be compensated otherwise."], "caution": "Some of these results are doubtful; see the notes after them.", "work_of_adhesion_J_per_m2": 1.28, "work_to_part_J_per_m2": 1.28, "work_to_part_before_sides_relax_J_per_m2": 1.98, "work_to_part_by_PET_MAD_J_per_m2": 0.85, "given_back_as_sides_relax_J_per_m2": {"film": 0.12, "ceramic": 0.58}, "contact_angle_degrees": 124, "metal_surface_energy_J_per_m2": 2.91, "ceramic_surface_energy_mean_of_both_faces_J_per_m2": 1.59, "first_layer_above_highest_ceramic_atom_angstrom": 1.9, "first_layer_to_nearest_ceramic_atom": {"Ir–Zn": {"least_angstrom": 2.47, "mean_angstrom": 3.57, "film_atoms": 21, "film_atoms_near_the_least": 5, "near_means_within_angstrom": 0.35}, "Ir–O": {"least_angstrom": 2.19, "mean_angstrom": 2.8, "film_atoms": 21, "film_atoms_near_the_least": 7, "near_means_within_angstrom": 0.35}, "Ir–Ga": {"least_angstrom": 2.59, "mean_angstrom": 3.18, "film_atoms": 21, "film_atoms_near_the_least": 7, "near_means_within_angstrom": 0.35}}, "in_the_top_angstrom_of_a_cell_of_the_bare_face": "1 Zn, 8 O and 4 Ga", "area_angstrom2": 138.0, "film_principal_strains": [0.0593, -0.0256], "angle_as_laid_between_film_shortest_in_plane_bond_and_face_shortest_repeat_degrees": 0.0, "k_mesh": [3, 2, 1], "electron_barrier_with_HSE06_edges_eV": 1.41, "ceramic_HSE06_gap_on_its_mesh_eV": 4.47, "barrier_range_over_the_middle_atoms_eV": 0.8, "barrier_definition": "The bulk's HSE06 conduction edge, lined up on the electrostatic potential at the slab's middle atoms, less the slab's r²SCAN+rVV10 Fermi level. The range is the span of those atoms' line-ups. That span is between single sites of a thin, relaxed slab, and isn't the mean's error. In 173 test designs the innermost atoms alone moved the mean by at most about 0.25 eV.", "bulk_HSE06_and_r2SCAN_edges_seconds_on_16_CPUs": 36, "structure_relaxed_by_PET_MAD": {"cell_angstrom": [[5.874, 5.874, 0.0], [-11.747, 11.747, 0.0], [0.0, 0.0, 26.882]], "elements": ["Zn", "Zn", "O", "O", "O", "O", "O", "O", "O", "O", "Ga", "Ga", "Ga", "Ga", "Ga", "Ga", "Ga", "Ga", "O", "O", "O", "O", "O", "O", "O", "O", "Zn", "Zn", "Zn", "Zn", "O", "O", "O", "O", "O", "O", "O", "O", "Ga", "Ga", "Ga", "Ga", "Ga", "Ga", "Ga", "Ga", "O", "O", "O", "O", "O", "O", "O", "O", "Zn", "Zn", "Zn", "Zn", "O", "O", "O", "O", "O", "O", "O", "O", "Ga", "Ga", "Ga", "Ga", "Ga", "Ga", "Ga", "Ga", "O", "O", "O", "O", "O", "O", "O", "O", "Zn", "Zn", "Zn", "Zn", "O", "O", "O", "O", "O", "O", "O", "O", "Ga", "Ga", "Ga", "Ga", "Ga", "Ga", "Ga", "Ga", "O", "O", "O", "O", "O", "O", "O", "O", "Zn", "Zn", "Ir", "Ir", "Ir", "Ir", "Ir", "Ir", "Ir", "Ir", "Ir", "Ir", "Ir", "Ir", "Ir", "Ir", "Ir", "Ir", "Ir", "Ir", "Ir", "Ir", "Ir", "Ir", "Ir", "Ir", "Ir", "Ir", "Ir", "Ir", "Ir", "Ir", "Ir", "Ir", "Ir", "Ir", "Ir", "Ir", "Ir", "Ir", "Ir", "Ir", "Ir", "Ir", "Ir", "Ir", "Ir", "Ir", "Ir", "Ir", "Ir", "Ir", "Ir", "Ir", "Ir", "Ir", "Ir", "Ir", "Ir", "Ir", "Ir", "Ir", "Ir", "Ir", "Ir", "Ir", "Ir", "Ir", "Ir", "Ir", "Ir", "Ir", "Ir", "Ir", "Ir", "Ir", "Ir", "Ir", "Ir", "Ir", "Ir", "Ir", "Ir", "Ir", "Ir", "Ir"], "positions_angstrom": [[2.903, 7.26, 5.5], [-2.971, 13.133, 5.5], [-0.075, 11.529, 5.812], [-5.949, 17.402, 5.812], [0.06, 5.662, 5.837], [-5.813, 11.536, 5.837], [0.049, 8.982, 5.816], [-5.825, 14.856, 5.816], [-0.064, 3.116, 5.792], [-5.938, 8.99, 5.792], [-7.298, 16.054, 5.978], [-1.425, 10.181, 5.978], [-1.386, 4.456, 6.042], [-7.26, 10.33, 6.042], [1.412, 4.307, 5.982], [-4.461, 10.18, 5.982], [1.374, 10.328, 6.044], [-4.499, 16.202, 6.044], [2.925, 5.505, 5.52], [-2.948, 11.378, 5.52], [-2.939, 5.584, 6.001], [-8.812, 11.458, 6.001], [2.936, 3.104, 6.032], [-2.938, 8.978, 6.032], [-2.947, 3.091, 5.965], [-8.821, 8.965, 5.965], [-0.017, 7.323, 6.826], [-5.89, 13.197, 6.826], [-0.024, 1.449, 6.78], [-5.898, 7.323, 6.78], [1.624, 4.416, 7.949], [-4.25, 10.29, 7.949], [-4.261, 4.379, 7.982], [-10.135, 10.252, 7.982], [4.241, 4.427, 7.955], [-1.633, 10.301, 7.955], [-1.622, 4.367, 7.987], [-7.496, 10.241, 7.987], [-8.805, 14.648, 7.93], [-2.932, 8.774, 7.93], [2.927, 8.798, 8.084], [-2.947, 14.672, 8.084], [-2.933, 5.865, 7.937], [-8.807, 11.738, 7.937], [2.926, 5.813, 8.22], [-2.947, 11.686, 8.22], [-1.61, 7.318, 8.068], [-7.484, 13.192, 8.068], [4.234, 7.297, 8.084], [-1.64, 13.171, 8.084], [-4.289, 7.318, 7.998], [-10.163, 13.192, 7.998], [1.628, 7.296, 8.074], [-4.246, 13.17, 8.074], [-0.0, 10.279, 9.057], [-5.874, 16.152, 9.057], [-0.0, 4.405, 9.057], [-5.874, 10.279, 9.057], [-2.954, 8.692, 9.924], [-8.813, 14.558, 10.002], [2.897, 8.615, 10.044], [-2.937, 14.522, 10.097], [-2.952, 5.995, 9.924], [-8.83, 11.854, 10.014], [2.893, 6.005, 10.141], [-2.917, 11.905, 10.144], [1.438, 1.46, 9.996], [-4.418, 7.347, 9.961], [1.44, 7.339, 10.009], [-4.406, 13.217, 10.241], [-1.493, 7.337, 9.993], [-7.33, 13.192, 10.026], [4.401, 7.338, 10.173], [-1.468, 13.222, 10.028], [0.039, 8.647, 10.158], [-5.852, 14.565, 10.257], [-0.017, 2.811, 10.177], [-5.959, 8.645, 10.227], [0.072, 6.03, 10.214], [-5.847, 11.866, 10.24], [-0.036, 0.102, 10.237], [-5.945, 6.029, 10.16], [2.879, 4.367, 11.288], [-2.92, 10.208, 11.228], [-2.946, 4.399, 11.099], [-8.83, 10.28, 11.275], [-1.392, 7.378, 11.904], [-7.184, 13.16, 11.987], [-1.327, 1.492, 12.126], [-6.953, 7.218, 12.605], [1.29, 1.532, 11.982], [-4.487, 7.293, 11.905], [1.043, 7.423, 12.615], [-4.59, 13.227, 12.278], [-0.073, 5.888, 12.18], [-5.835, 11.669, 12.271], [5.806, 5.898, 12.241], [0.073, 11.667, 12.103], [-0.028, 8.886, 12.106], [-5.898, 14.688, 12.252], [-0.076, 2.999, 12.192], [-5.826, 8.773, 12.213], [1.285, 4.52, 12.493], [-4.599, 10.212, 12.173], [1.331, 10.269, 12.189], [-4.629, 16.167, 12.477], [-1.27, 10.273, 12.28], [-7.256, 16.151, 12.499], [-1.324, 4.468, 12.155], [-7.267, 10.091, 12.503], [-2.912, 6.942, 12.897], [-8.806, 13.326, 12.875], [2.779, 16.688, 14.861], [-1.101, 12.825, 14.724], [-3.919, 13.341, 14.739], [0.891, 14.76, 14.878], [-1.834, 15.41, 14.703], [-4.578, 15.916, 14.692], [-7.522, 16.412, 14.711], [0.065, 17.292, 14.893], [-2.759, 17.82, 14.95], [-5.593, 18.364, 14.875], [-8.312, 18.952, 14.816], [-11.002, 19.508, 14.724], [-0.793, 19.781, 14.866], [-3.65, 20.329, 14.954], [-6.394, 20.876, 14.89], [-9.119, 21.472, 14.86], [-0.375, 10.226, 14.856], [-4.418, 22.8, 14.749], [-7.214, 23.422, 14.841], [1.688, 12.185, 14.934], [3.586, 14.205, 14.932], [4.032, 15.706, 17.054], [0.075, 11.782, 16.998], [-2.641, 12.379, 16.95], [2.08, 13.725, 17.057], [-0.726, 14.305, 16.971], [-3.448, 14.877, 16.89], [-6.256, 15.418, 16.978], [1.275, 16.272, 17.064], [-1.502, 16.824, 17.052], [-4.354, 17.36, 17.024], [-7.142, 17.912, 16.985], [-9.917, 18.474, 16.936], [0.455, 18.798, 17.024], [-2.397, 19.341, 17.058], [-5.202, 19.906, 17.067], [-7.989, 20.456, 17.034], [-10.778, 21.005, 16.953], [-3.165, 21.877, 17.005], [-5.996, 22.429, 17.03], [-8.815, 22.967, 17.053], [-6.795, 24.933, 16.977], [-0.577, 8.829, 19.168], [1.381, 10.787, 19.168], [-1.416, 11.347, 19.168], [3.338, 12.745, 19.168], [0.542, 13.305, 19.168], [-2.255, 13.864, 19.168], [-5.052, 14.423, 19.168], [2.5, 15.262, 19.168], [-0.298, 15.822, 19.168], [-3.094, 16.381, 19.168], [-5.891, 16.941, 19.168], [-8.688, 17.5, 19.168], [1.66, 17.78, 19.168], [-1.137, 18.339, 19.168], [-3.934, 18.898, 19.168], [-6.73, 19.458, 19.168], [-9.528, 20.017, 19.168], [-1.976, 20.856, 19.168], [-4.773, 21.416, 19.168], [-7.57, 21.975, 19.168], [-5.612, 23.933, 19.168], [2.872, 16.754, 21.382], [-1.043, 12.838, 21.382], [-3.84, 13.398, 21.382], [0.914, 14.796, 21.382], [-1.882, 15.356, 21.382], [-4.68, 15.915, 21.382], [-7.476, 16.474, 21.382], [0.075, 17.314, 21.382], [-2.722, 17.873, 21.382], [-5.518, 18.432, 21.382], [-8.316, 18.992, 21.382], [-11.112, 19.551, 21.382], [-0.764, 19.831, 21.382], [-3.561, 20.39, 21.382], [-6.358, 20.95, 21.382], [-9.155, 21.509, 21.382], [-0.204, 10.321, 21.382], [-4.4, 22.908, 21.382], [-7.197, 23.467, 21.382], [1.754, 12.279, 21.382], [3.711, 14.237, 21.382]]}, "structure_relaxed_by_DFT": {"cell_angstrom": [[5.874, 5.874, 0.0], [-11.747, 11.747, 0.0], [0.0, 0.0, 26.882]], "elements": ["Zn", "Zn", "O", "O", "O", "O", "O", "O", "O", "O", "Ga", "Ga", "Ga", "Ga", "Ga", "Ga", "Ga", "Ga", "O", "O", "O", "O", "O", "O", "O", "O", "Zn", "Zn", "Zn", "Zn", "O", "O", "O", "O", "O", "O", "O", "O", "Ga", "Ga", "Ga", "Ga", "Ga", "Ga", "Ga", "Ga", "O", "O", "O", "O", "O", "O", "O", "O", "Zn", "Zn", "Zn", "Zn", "O", "O", "O", "O", "O", "O", "O", "O", "Ga", "Ga", "Ga", "Ga", "Ga", "Ga", "Ga", "Ga", "O", "O", "O", "O", "O", "O", "O", "O", "Zn", "Zn", "Zn", "Zn", "O", "O", "O", "O", "O", "O", "O", "O", "Ga", "Ga", "Ga", "Ga", "Ga", "Ga", "Ga", "Ga", "O", "O", "O", "O", "O", "O", "O", "O", "Zn", "Zn", "Ir", "Ir", "Ir", "Ir", "Ir", "Ir", "Ir", "Ir", "Ir", "Ir", "Ir", "Ir", "Ir", "Ir", "Ir", "Ir", "Ir", "Ir", "Ir", "Ir", "Ir", "Ir", "Ir", "Ir", "Ir", "Ir", "Ir", "Ir", "Ir", "Ir", "Ir", "Ir", "Ir", "Ir", "Ir", "Ir", "Ir", "Ir", "Ir", "Ir", "Ir", "Ir", "Ir", "Ir", "Ir", "Ir", "Ir", "Ir", "Ir", "Ir", "Ir", "Ir", "Ir", "Ir", "Ir", "Ir", "Ir", "Ir", "Ir", "Ir", "Ir", "Ir", "Ir", "Ir", "Ir", "Ir", "Ir", "Ir", "Ir", "Ir", "Ir", "Ir", "Ir", "Ir", "Ir", "Ir", "Ir", "Ir", "Ir", "Ir", "Ir", "Ir", "Ir", "Ir"], "positions_angstrom": [[2.903, 7.26, 5.5], [-2.971, 13.133, 5.5], [-0.075, 11.529, 5.812], [-5.949, 17.402, 5.812], [0.06, 5.662, 5.837], [-5.813, 11.536, 5.837], [0.049, 8.982, 5.816], [-5.825, 14.856, 5.816], [-0.064, 3.116, 5.792], [-5.938, 8.99, 5.792], [-7.298, 16.054, 5.978], [-1.425, 10.181, 5.978], [-1.386, 4.456, 6.042], [-7.26, 10.33, 6.042], [1.412, 4.307, 5.982], [-4.461, 10.18, 5.982], [1.374, 10.328, 6.044], [-4.499, 16.202, 6.044], [2.925, 5.505, 5.52], [-2.948, 11.378, 5.52], [-2.939, 5.584, 6.001], [-8.812, 11.458, 6.001], [2.936, 3.104, 6.032], [-2.938, 8.978, 6.032], [-2.947, 3.091, 5.965], [-8.821, 8.965, 5.965], [-0.017, 7.323, 6.826], [-5.89, 13.197, 6.826], [-0.024, 1.449, 6.78], [-5.898, 7.323, 6.78], [1.624, 4.416, 7.949], [-4.25, 10.29, 7.949], [-4.261, 4.379, 7.982], [-10.135, 10.252, 7.982], [4.241, 4.427, 7.955], [-1.633, 10.301, 7.955], [-1.622, 4.367, 7.987], [-7.496, 10.241, 7.987], [-8.805, 14.648, 7.93], [-2.932, 8.774, 7.93], [2.927, 8.798, 8.084], [-2.947, 14.672, 8.084], [-2.933, 5.865, 7.937], [-8.807, 11.738, 7.937], [2.926, 5.813, 8.22], [-2.947, 11.686, 8.22], [-1.61, 7.318, 8.068], [-7.484, 13.192, 8.068], [4.234, 7.297, 8.084], [-1.64, 13.171, 8.084], [-4.289, 7.318, 7.998], [-10.163, 13.192, 7.998], [1.628, 7.296, 8.074], [-4.246, 13.17, 8.074], [0.0, 10.279, 9.057], [-5.874, 16.152, 9.057], [0.0, 4.405, 9.057], [-5.874, 10.279, 9.057], [-2.947, 8.69, 9.917], [-8.814, 14.554, 9.985], [2.9, 8.618, 10.03], [-2.939, 14.521, 10.08], [-2.95, 6.002, 9.915], [-8.832, 11.857, 9.994], [2.897, 6.004, 10.126], [-2.918, 11.894, 10.134], [1.429, 1.46, 9.984], [-4.422, 7.349, 9.953], [1.447, 7.341, 10.033], [-4.404, 13.215, 10.23], [-1.484, 7.337, 9.986], [-7.325, 13.192, 10.014], [4.401, 7.339, 10.17], [-1.472, 13.213, 10.068], [0.038, 8.652, 10.136], [-5.851, 14.56, 10.226], [-0.022, 2.805, 10.152], [-5.952, 8.64, 10.193], [0.071, 6.035, 10.181], [-5.845, 11.869, 10.209], [-0.041, 0.102, 10.213], [-5.934, 6.022, 10.144], [2.885, 4.374, 11.272], [-2.904, 10.204, 11.233], [-2.937, 4.4, 11.081], [-8.841, 10.278, 11.257], [-1.378, 7.382, 11.882], [-7.177, 13.159, 11.95], [-1.339, 1.487, 12.107], [-6.983, 7.23, 12.481], [1.28, 1.528, 11.938], [-4.479, 7.294, 11.88], [1.092, 7.408, 12.508], [-4.584, 13.229, 12.236], [-0.059, 5.884, 12.154], [-5.84, 11.665, 12.245], [5.805, 5.896, 12.229], [0.096, 11.672, 12.092], [-0.012, 8.88, 12.085], [-5.897, 14.684, 12.232], [-0.078, 2.995, 12.192], [-5.828, 8.779, 12.185], [1.295, 4.519, 12.449], [-4.601, 10.212, 12.127], [1.347, 10.259, 12.162], [-4.632, 16.159, 12.427], [-1.246, 10.273, 12.285], [-7.249, 16.15, 12.446], [-1.305, 4.47, 12.089], [-7.269, 10.1, 12.441], [-2.904, 6.926, 12.854], [-8.813, 13.312, 12.803], [2.801, 16.698, 14.784], [-1.118, 12.825, 14.656], [-3.956, 13.332, 14.663], [0.889, 14.763, 14.788], [-1.831, 15.41, 14.646], [-4.633, 15.92, 14.652], [-7.529, 16.414, 14.659], [0.044, 17.294, 14.828], [-2.769, 17.824, 14.868], [-5.584, 18.387, 14.794], [-8.312, 18.97, 14.732], [-11.005, 19.518, 14.653], [-0.807, 19.772, 14.785], [-3.639, 20.332, 14.871], [-6.414, 20.882, 14.816], [-9.113, 21.488, 14.765], [-0.402, 10.242, 14.762], [-4.449, 22.795, 14.686], [-7.205, 23.422, 14.757], [1.632, 12.192, 14.848], [3.568, 14.201, 14.859], [4.026, 15.709, 16.962], [0.07, 11.786, 16.908], [-2.648, 12.378, 16.868], [2.065, 13.737, 16.971], [-0.714, 14.318, 16.882], [-3.448, 14.884, 16.812], [-6.255, 15.435, 16.88], [1.278, 16.278, 16.966], [-1.52, 16.828, 16.956], [-4.353, 17.372, 16.934], [-7.123, 17.932, 16.898], [-9.91, 18.489, 16.857], [0.466, 18.811, 16.932], [-2.388, 19.353, 16.969], [-5.182, 19.915, 16.979], [-8.008, 20.455, 16.938], [-10.772, 21.027, 16.856], [-3.161, 21.885, 16.91], [-5.984, 22.44, 16.933], [-8.798, 22.987, 16.948], [-6.771, 24.948, 16.878], [-0.57, 8.842, 19.076], [1.388, 10.8, 19.076], [-1.409, 11.36, 19.076], [3.346, 12.758, 19.076], [0.549, 13.318, 19.076], [-2.248, 13.877, 19.076], [-5.045, 14.436, 19.076], [2.507, 15.275, 19.076], [-0.29, 15.835, 19.076], [-3.087, 16.394, 19.076], [-5.884, 16.954, 19.076], [-8.681, 17.513, 19.076], [1.668, 17.793, 19.076], [-1.129, 18.352, 19.076], [-3.926, 18.911, 19.076], [-6.723, 19.471, 19.076], [-9.52, 20.03, 19.076], [-1.968, 20.869, 19.076], [-4.765, 21.429, 19.076], [-7.562, 21.988, 19.076], [-5.604, 23.946, 19.076], [2.88, 16.767, 21.289], [-1.036, 12.851, 21.289], [-3.833, 13.411, 21.289], [0.922, 14.809, 21.289], [-1.875, 15.369, 21.289], [-4.672, 15.928, 21.289], [-7.469, 16.487, 21.289], [0.083, 17.326, 21.289], [-2.714, 17.886, 21.289], [-5.511, 18.445, 21.289], [-8.308, 19.005, 21.289], [-11.105, 19.564, 21.289], [-0.756, 19.844, 21.289], [-3.553, 20.403, 21.289], [-6.35, 20.962, 21.289], [-9.147, 21.522, 21.289], [-0.197, 10.334, 21.289], [-4.392, 22.92, 21.289], [-7.189, 23.48, 21.289], [1.761, 12.292, 21.289], [3.719, 14.25, 21.289]]}, "notes_on_the_results": {"warnings": ["The ceramic's top, from which the height is taken, is at its highest Zn, and 0.24 Å above the bare face's. Of the atoms in its outer 1 Å, 2 of 2 Zn have risen by 0.19 to 0.24 Å, 7 of 16 O have risen by 0.13 to 0.40 Å, 3 of 8 Ga have risen by 0.10 to 0.18 Å and 7 of 16 O have sunk by 0.11 to 0.72 Å. The rest have kept their heights within 0.1 Å."]}, "run_times": ["search of a film's placings with PET-MAD (196 atoms): 233 s on 16 vCPUs (AMD EPYC).", "r²SCAN+rVV10 relaxation of a slab, 5 runs (84 to 196 atoms): 48 to 2,124 s each on 16 vCPUs (AMD EPYC, Intel Xeon).", "r²SCAN+rVV10 levels of a slab (196 atoms): 168 s on 16 vCPUs (AMD EPYC)."]}